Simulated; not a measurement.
{"formula": "MgPd7Si2", "space_group": "I4/mmm", "property": "plasma frequency and Fermi velocity", "method": {"name": "r²SCAN", "program": "The DFT code and BoltzTraP2 26.3.1", "known_error": "In our tests on 28 metals, its plasma frequencies missed the measured ones by 13% in the median and were mostly too high, most of all in the magnets Fe and FeSn, at 1.7 and 2.6 times the measured."}, "notes": ["BoltzTraP2 interpolated the bands from 335 irreducible k-points. The sums over the Fermi surface are at 300 K, without spin–orbit coupling. The plasma frequency is Drude's, unscreened. All electrons are taken to have one mean free path λ, which isn't calculated. Correlations that make electrons heavier are left out."], "structure": {"cell": {"a": 3.963, "c": 19.414}, "sites": [["Mg", "2a", 0, 0, 0], ["Pd", "2b", 0, 0, 0.5], ["Pd", "4d", 0, 0.5, 0.25], ["Pd", "8g", 0, 0.5, 0.1038], ["Si", "4e", 0, 0, 0.327]], "relaxed_in": "r²SCAN", "starting_structure": "a calculated one from the Alexandria database"}, "values": {"plasma_frequency_eV": 4.21, "rms_fermi_velocity_1e5_m_per_s": 6.71, "resistivity_times_mean_free_path_1e-16_ohm_m2": 19.5, "lowest_plasma_frequency_eV": 4.19, "highest_plasma_frequency_eV": 4.26, "resistivity_times_mean_free_path_along_best_axis_1e-16_ohm_m2": 18.1, "resistivity_times_mean_free_path_along_worst_axis_1e-16_ohm_m2": 20.3}, "ground_state": {"method": "r²SCAN", "program": "dft", "energy_above_hull_meV_per_atom": 14, "magnetic_order": "none"}, "notes_on_the_results": {"notes": ["The plasma frequency is 4.19 eV in the ab plane and 4.26 along c, with a root mean square of 4.21. On their own k-mesh, these sums have 0.23 states per eV and atom at the Fermi level.", "The resistivity times λ is 20.3 × 10⁻¹⁶ Ω m² in the ab plane and 18.1 along c, with a harmonic mean of 19.5."]}, "run_times": {"this_property": ["r²SCAN single point with band energies (10 atoms, 288 k-points, bands at 65 k-points): 16 s on 4 vCPUs (AMD EPYC).", "r²SCAN single point with band energies, 4 runs (10 atoms, 288 k-points): from 12 s to 16 s (both of those: bands at 320 k-points) on 16 vCPUs (AMD EPYC), summing to 57 s.", "BoltzTraP2, band interpolation and Boltzmann transport, 3 runs (10 atoms, 5 bands): from 7 s (65 irreducible k-points) to 8 s (335 irreducible k-points) on 4 vCPUs (AMD EPYC), summing to 22 s.", "Together these used 18 vCPU-minutes."]}}